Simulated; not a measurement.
{"formula": "NaYHgCl6", "space_group": "P-31c", "property": "orbital make-up of the electronic states", "method": {"name": "r²SCAN+rVV10, with Löwdin's projections of the states", "program": "our DFT code", "known_error": "In our tests on 61 crystals, our DFT code and VASP agreed within 0.05 eV on a centre and 1 point on a share nine times in ten, but another choice of orbitals often changes a share by 10 to 60% of itself, and typically moves a centre by 0.1 eV, or by 0.3 for an early metal's d and 0.7 for a metal's p."}, "notes": ["Our DFT code projects the states on free atoms' orbitals, made orthogonal by Löwdin's method, and our own script averages over energy, so counts and shares are approximate.", "A shell's centre is the mean energy of the middle 80% of its filled states, over all its element's atoms, and its marks are the means around their 10% and 90% points. Its count includes its share of the bonds, so a formally empty shell has one too.", "Energies are from the valence-band top, and states are counted down to −17 eV. A shell may have gaps between its marks, so its centre is a mean and needn't be a level. Weight in a distant band can pull a mark far out, and the centre too.", "The shares of the highest filled and the lowest empty state are means over any states that are degenerate with them. Those within 0.3 eV can differ, since a flatter band nearby can outweigh that state.", "The d shell of Y is wide enough to take in part of the neighbours' states, so its weight in the filled states can be too high.", "These states are calculated without spin–orbit coupling, which would split Hg 5d.", "The remaining notes are on the crystal's structure and ground state.", "The gap of a halide in r²SCAN+rVV10 is typically 25 to 35% too narrow, by our tests."], "caution": "Some of these results are doubtful; see the notes after them.", "values": {"filled_shells": {"Y 4d": {"electrons_per_atom": 1.6, "centre_eV": null, "lower_mark_eV": null, "upper_mark_eV": -1.0}, "Hg 5d": {"electrons_per_atom": 10.0, "centre_eV": -4.91, "lower_mark_eV": -5.1, "upper_mark_eV": -3.0}, "Cl 3p": {"electrons_per_atom": 5.5, "centre_eV": -1.37, "lower_mark_eV": -2.9, "upper_mark_eV": -0.2}}, "shares_within_0.3_eV_of_the_valence_band_top_percent": {"Cl 3p": 87, "Hg 5d": 11, "Y 4d": 1, "the rest": 1}, "shares_within_0.3_eV_of_the_conduction_band_bottom_percent": {"Cl 3p": 27, "Y 4d": 9, "the rest": 64}, "shares_of_the_highest_filled_state_percent": {"Cl 3p": 87, "Hg 5d": 12}, "shares_of_the_lowest_empty_state_percent": {"Cl 3p": 22, "Y 4d": 5, "the rest": 73}}, "structure": {"cell": {"a": 6.729, "c": 12.156}, "sites": [["Na", "2b", 0, 0, 0], ["Y", "2c", "1/3", "2/3", 0.25], ["Hg", "2d", "2/3", "1/3", 0.25], ["Cl", "12i", 0.0042, 0.3499, 0.1263]], "relaxed_in": "r²SCAN+rVV10", "starting_structure": "a calculated one from the Alexandria database"}, "ground_state": {"method": "r²SCAN+rVV10", "program": "our DFT code", "energy_above_hull_meV_per_atom": 25, "magnetic_order": "none"}, "notes_on_the_results": {"notes": ["Part of Y 4d lies far down, among the s bands, which pull its lower mark down to −13.7 eV, and can pull its centre too, which comes out at −3.65 eV, so neither is given as a value.", "The rest of the states lies in shells that aren't named, such as most elements' outer s, or in no orbital, as between the atoms. At the conduction-band bottom it is so large that the named shells are a poor description. Most metals' empty p shells aren't projected on, so their neighbours' counts and shares take in part of that weight."]}, "run_times": {"this_property": ["Our DFT code, r²SCAN+rVV10 single point with density of states (18 atoms, 75 k-points, 500-point k-mesh for the density of states): 47 s on 16 vCPUs (Intel Xeon)."]}}